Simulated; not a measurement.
{"formula": "CaNiSi2O6", "space_group": "C2/c", "property": "relaxed structure and formation energy", "method": {"name": "r²SCAN+U (U = 2.4 eV on Ni)", "program": "dft", "known_error": "On oxides and halides with a U in our tests, it missed measured formation enthalpies by 0.03 eV per atom and volumes by 1% on average. Its competing phases and elements may have used any of our builds. Put on one zero, their energies agreed within 0.13 meV per atom in nine of ten, but about one magnetic run in fifty ended in another state."}, "notes": ["A learned potential took the relaxation's first steps, and DFT finished it. No distortion of lower symmetry was looked for, except any that an order of spins or orbitals brings, so the crystal may be unstable against one.", "The hull is built from a list of measured and predicted phases of these elements, in the same method. Most of those were relaxed by a learned potential and then loosely by DFT, which in a few left the potential's cell as it was.", "The energies of the metals with a U, and of O₂, F₂ and Cl₂, each have a shift that is fitted to measured formation enthalpies.", "A label such as O1 counts that element's sites, in the structure's order.", "The formation energy is relative to fcc Ca, Ni's fitted energy, diamond Si and O₂'s fitted energy.", "Our list of phases has no other structure of this formula, so none was compared.", "Its gap is called direct or indirect in the zone of the magnetic cell, which is twice as large as the crystal's primitive cell and folds its bands.", "In our tests on oxides of divalent Mn or Ni, the gap in r²SCAN with a U was mostly too narrow, by up to 1.8 eV.", "r²SCAN+U can choose the wrong magnetic order, or give one to a crystal that really has none."], "values": {"formation_energy_eV_per_atom": -2.883, "energy_above_hull_meV_per_atom": 0, "band_gap_eV": 4.71, "gap_is_direct": false, "least_direct_gap_eV": 4.77, "density_g_per_cm3": 3.81, "volume_Å3_per_atom": 10.93, "magnetic_order": "antiferromagnetic", "kind_of_order_is_decided_in_this_method": true, "net_moment_μB_per_formula_unit": 0.0, "dimensions_of_bonding": 3, "is_polar": false, "nearest_neighbours_Å": {"Si–O": 1.59, "Ni–O": 2.06, "Ca–O": 2.33}, "neighbours": {"Ca": "8 O at 2.33 to 2.72 Å", "Ni": "6 O (4 at 2.06 and 2 at 2.11 Å) [NiO₆ octahedron, angles 83 to 94°]", "Si": "4 O at 1.59 to 1.68 Å [SiO₄ tetrahedron, angles 104 to 117°]", "O1": "1 Si at 1.61 Å, 2 Ni at 2.06 and 2.11 Å and 1 Ca at 2.34 Å", "O2": "1 Si at 1.59 Å, 1 Ni at 2.06 Å (Si–O–Ni 144°) and 1 Ca at 2.33 Å", "O3": "2 Si at 1.66 and 1.68 Å (136° apart) and 2 Ca at 2.59 and 2.72 Å"}, "shortest_distances_of_other_pairs_Å": {"Ni–Ni": 3.08, "Si–Si": 3.1, "Ca–Si": 3.1, "Ca–Ni": 3.2, "Ni–Si": 3.21}, "lowest_mixture_of_other_formulas": [{"formula": "CaSiO3", "space_group": "P-1", "share_of_atoms": 0.5, "formation_energy_eV_per_atom": -3.365, "structure_is_from": "the Materials Project"}, {"formula": "Ni2SiO4", "space_group": "Fd-3m", "share_of_atoms": 0.35, "formation_energy_eV_per_atom": -2.048, "structure_is_from": "the Materials Project"}, {"formula": "SiO2", "space_group": "P3_221", "share_of_atoms": 0.15, "formation_energy_eV_per_atom": -3.12, "structure_is_from": "the Materials Project"}], "energy_above_that_mixture_meV_per_atom": -15}, "measured": ["Measured at an unlisted temperature: a = 9.734 Å, b = 8.891 Å, c = 5.228 Å and β = 105.87° (Ghose et al., American Mineralogist 72, 375, 1987; COD 9001051). The relaxed volume is 0.5% larger. In the measured cell, the relaxed fractional coordinates put every atom within 0.02 Å of its measured place.", "The measured magnetic order is antiferromagnetic (quoted by Henderson et al., 2012).", "A real order can be non-collinear, or repeat over a longer distance than any of the few arrangements that are calculated.", "Measured: volume 10.88 Å³/atom (diffraction)."], "structure": {"cell": {"a": 9.762, "b": 8.891, "c": 5.24, "beta": 105.93}, "sites": [["Ca", "4e", 0, 0.2023, 0.25], ["Ni", "4e", 0, 0.5908, 0.25], ["Si", "8f", 0.2128, 0.0931, 0.7718], ["O", "8f", 0.1161, 0.413, 0.1431], ["O", "8f", 0.1395, 0.2511, 0.6799], ["O", "8f", 0.1485, 0.0186, 0.0064]], "relaxed_in": "r²SCAN+U (U = 2.4 eV on Ni)", "before_relaxation": {"source": "a measured one from the Crystallography Open Database", "space_group": "C2/c", "cell": {"a": 9.734, "b": 8.891, "c": 5.228, "beta": 105.87}, "sites": [["Ca", "4e", 0, 0.2018, 0.25], ["Ni", "4e", 0, 0.5909, 0.25], ["Si", "8f", 0.2127, 0.093, 0.7725], ["O", "8f", 0.1153, 0.4139, 0.1414], ["O", "8f", 0.1397, 0.2508, 0.6812], ["O", "8f", 0.1486, 0.0191, 0.0081]]}}, "notes_on_the_results": {"notes": ["Through its 8 O, Ca shares edges with 2 Ca, 3 Ni and 4 Si, and corners with 4 Si. Through its 6 O, Ni shares edges with 3 Ca and 2 Ni, and corners with 6 Si. Through its 4 O, Si shares edges with 2 Ca, and corners with 2 Ca, 3 Ni and 2 Si (Si–O–Si 136°).", "The relaxed crystal is itself among the listed phases, one from the Materials Project, and the Materials Project or the COD lists a sample in its space group.", "Occupations of the d shells' natural orbitals, out of 1 for each spin, with U = 2.4 eV on Ni: Ni, majority 1.00 × 5 and minority 1.00 × 3, 0.13, 0.12."]}, "run_times": {"relaxation_and_ground_state": ["r²SCAN+U single point, 8 runs (20 atoms): from 11 s (45 k-points, light settings) to 26 s (168 k-points, spin-polarised) on 4 vCPUs, summing to 2.5 min.", "r²SCAN+U single point, 9 runs (spin-polarised, light settings): from 8 s to 14 s (both of those: 40 atoms, 24 k-points) on 16 vCPUs, summing to 97 s.", "r²SCAN+U single point (40 atoms, 84 k-points, spin-polarised): 4 s on one H100 GPU.", "r²SCAN+U relaxation (20 atoms, 45 k-points, spin-polarised, 5 steps): 20 s on 4 vCPUs (Intel Xeon 6975P-C).", "r²SCAN+U single point with band energies (40 atoms, 84 k-points, bands at 67 k-points, spin-polarised): 47 s on 16 vCPUs (Intel Xeon).", "r²SCAN+U single point with band energies (40 atoms, 84 k-points, bands at 32 k-points, spin-polarised): 97 s on 4 vCPUs (Intel Xeon 6975P-C).", "Together these used 56 vCPU-minutes and 4 s of an H100."]}}